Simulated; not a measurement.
{"formula": "KTlZnBr4", "space_group": "P2_1/m", "property": "relaxed structure and formation energy", "method": {"name": "r²SCAN+rVV10", "program": "our DFT code"}, "notes": ["A learned potential took the relaxation's first steps, and DFT finished it. No distortion of lower symmetry was looked for, except any that an order of spins or orbitals brings, so the crystal may be unstable against one.", "The values with spin–orbit coupling rest on a further run, with no atom moved. All the others leave it out. In our tests on six compounds, our DFT code and VASP differed by 0.01 eV per atom on average in the coupling's effect on the formation energy.", "The hull is built from a list of measured and predicted phases of these elements, in the same method. Most of those were relaxed by a learned potential and then loosely by DFT, which in a few left the potential's cell as it was.", "Without spin–orbit coupling, which lowers free atoms of Tl, Pb, Bi and Po, the cohesive energy is too high.", "A label such as Br1 counts that element's sites, in the structure's order.", "The formation energy is relative to bcc K, hcp Tl, hcp Zn and solid Br₂.", "Our list of phases has no other structure of this formula, so none was compared.", "Without spin–orbit coupling, the gap in r²SCAN+rVV10 of a halide of Tl or Pb is typically about 10% too narrow.", "With spin–orbit coupling a gap in r²SCAN+rVV10 is usually too narrow, so it needn't be nearer the real one than the gap without."], "values": {"formation_energy_eV_per_atom": -1.296, "energy_above_hull_meV_per_atom": 3, "cohesive_energy_eV_per_atom": 2.85, "band_gap_eV": 4.23, "gap_is_direct": false, "least_direct_gap_eV": 4.31, "density_g_per_cm3": 4.67, "volume_Å3_per_atom": 31.9, "magnetic_order": "none", "formation_energy_with_spin_orbit_eV_per_atom": -1.267, "band_gap_with_spin_orbit_eV": 3.95, "least_direct_gap_with_spin_orbit_eV": 3.95, "dimensions_of_bonding": 3, "is_polar": false, "nearest_neighbours_Å": {"Zn–Br": 2.38, "K–Br": 3.24, "Tl–Br": 3.32}, "neighbours": {"K": "9 Br (6 at 3.24 to 3.38 and 3 at 3.84 to 4.04 Å) and 2 Zn at 3.76 and 3.87 Å", "Tl": "8 Br (1 at 3.32, 5 at 3.37 and 2 at 3.77 Å)", "Zn": "4 Br (1 at 2.38 and 3 at 2.41 Å) [ZnBr₄ tetrahedron, angles 102 to 115°]", "Br1": "1 Zn at 2.38 Å, 1 K at 3.24 Å and 3 Tl (1 at 3.32 and 2 at 3.77 Å)", "Br2": "1 Zn at 2.41 Å, 4 K (1 at 3.31, 2 at 3.84 and 1 at 4.04 Å) and 1 Tl at 3.37 Å", "Br3": "1 Zn at 2.41 Å, 2 K at 3.32 and 3.38 Å and 2 Tl at 3.37 Å"}, "shortest_distances_of_other_pairs_Å": {"Tl–Zn": 3.94}, "lowest_mixture_of_other_formulas": [{"formula": "K2ZnBr4", "space_group": "P2_1", "share_of_atoms": 0.5, "formation_energy_eV_per_atom": -1.598, "structure_is_from": "the Materials Project"}, {"formula": "Tl2ZnBr4", "space_group": "P2_1/m", "share_of_atoms": 0.5, "formation_energy_eV_per_atom": -0.998, "structure_is_by_analogy": true}], "energy_above_that_mixture_meV_per_atom": 3}, "structure": {"cell": {"a": 7.094, "b": 7.298, "c": 9.129, "beta": 109.13}, "sites": [["K", "2e", 0.2123, 0.25, 0.0462], ["Tl", "2e", 0.2756, 0.25, 0.576], ["Zn", "2e", 0.7893, 0.25, 0.2094], ["Br", "2e", 0.5826, 0.25, 0.3692], ["Br", "2e", 0.6127, 0.25, 0.935], ["Br", "4f", -0.0161, 0.0063, 0.7305]], "relaxed_in": "r²SCAN+rVV10", "before_relaxation": {"source": "a calculated one from the Alexandria database", "space_group": "P2_1/m", "cell": {"a": 7.56, "b": 7.489, "c": 9.182, "beta": 108.02}, "sites": [["K", "2e", 0.2269, 0.25, 0.0564], ["Tl", "2e", 0.2624, 0.25, 0.5668], ["Zn", "2e", 0.7744, 0.25, 0.1998], ["Br", "2e", 0.586, 0.25, 0.3706], ["Br", "2e", 0.5983, 0.25, 0.9297], ["Br", "4f", 0.0071, 0.0018, 0.7417]]}}, "notes_on_the_results": {"notes": ["Through its 8 Br, Tl shares edges with 4 Tl and 3 Zn, and corners with 2 Tl and 2 Zn. Through its 4 Br, Zn shares edges with 3 Tl, and corners with 2 Tl. That count leaves out K.", "No moments survive from a start with parallel spins.", "The band gap is indirect, from a point near k = (0, 0.34, 0.5) to the zone-boundary point k = (0, 0, 0.5). At their nearest, the two edges' k-points lie 0.29 Å⁻¹ apart. The least direct gap lies at the zone-boundary point k = (0, 0, 0.5). Here k is in the reciprocal axes of the conventional cell."], "on_the_method": {"known_error": "On compounds with a large volume per atom in our tests, it missed measured formation enthalpies by 0.06 eV per atom and volumes by 1.7% on average. Its competing phases and elements may have used any of our builds. Put on one zero, their energies agreed within 0.13 meV per atom in nine of ten, but about one magnetic run in fifty ended in another state."}}, "run_times": {"relaxation_and_ground_state": ["The learned potential PET-MAD, first guess at the structure, which DFT may not use (14 atoms): 14 s on 4 vCPUs (AMD EPYC).", "Our DFT code, r²SCAN+rVV10 single point (14 atoms, 3×3×3 k-mesh, spin-polarised): 7 s on 16 vCPUs (AMD EPYC).", "Our DFT code, r²SCAN+rVV10 single point (14 atoms, 18 k-points): 13 s on 4 vCPUs (Intel Xeon).", "Our DFT code, r²SCAN+rVV10 relaxation, 2 runs (14 atoms): 16 s (3×3×3 k-mesh, 8 steps) and 24 s (90 k-points, 2 steps) on 16 vCPUs (Intel Xeon).", "Our DFT code, r²SCAN+rVV10 single point with band energies, 3 runs (14 atoms, 24 k-points): from 10 s (bands at 24 k-points) to 20 s (bands at 50 k-points) on 16 vCPUs (Intel Xeon), summing to 50 s.", "Our DFT code, r²SCAN+rVV10+SOC single point with band energies, 2 runs (14 atoms, 18 k-points): 5 s (bands at 13 k-points) and 33 s (with a search for the band edges over many further k-points) on 16 vCPUs.", "Together these used 38 vCPU-minutes."]}}